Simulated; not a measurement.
{"formula": "Zn2Sc2O5", "space_group": "R3m", "property": "quasiparticle band gap", "method": {"name": "G₀W₀ from r²SCAN with the DFT code's correction for the incomplete basis and the self-energy's off-diagonal terms, without phonons or spin–orbit coupling, but for the values that name the coupling", "program": "The DFT code, with the basis correction and the off-diagonal terms from", "known_error": "In our tests on 8 compounds of Zn, G₀W₀ from r²SCAN with the basis correction and the self-energy's diagonal alone missed 4 measured band gaps by 0.3 eV on average (by 11% in the median) and by 0.6 at worst, and was too wide in 3 and too narrow in 1. It lay from 0.13 eV below to 1.20 eV above the 4 measured optical gaps, which excitons can lower, and differed from them by 18% in the median. Spin–orbit coupling was included in those tests. This record also has the off-diagonal terms, which usually narrow the gaps of Zn's oxides. With them and with spin–orbit coupling, in 3 compounds of Zn, G₀W₀ from r²SCAN missed 3 measured band gaps by 0.2 eV on average (by 9% in the median) and by 0.3 at worst, and was too wide in 2 and too narrow in 1."}, "notes": ["For the gap with spin–orbit coupling, each band edge is moved as the coupling moves it in r²SCAN.", "Excitons absorb light below this gap: by some tens of meV in a covalent semiconductor, by up to several tenths of an eV in an oxide, and by 1 to 4 eV where molecular ions or separate groups, such as NO₂⁻ or VO₄³⁻, hold them.", "Coordinates of k are in the reciprocal axes of the conventional cell."], "values": {"band_gap_eV": 4.82, "gap_type": "direct", "valence_top_at": "Γ", "conduction_bottom_at": "Γ", "least_direct_gap_eV": 4.82, "numerical_error_eV": 0.25, "quasiparticle_weight_at_valence_top": 0.77, "quasiparticle_weight_at_conduction_bottom": 0.83, "gap_between_the_same_states_in_r²SCAN_eV": 3.09, "gap_between_the_same_states_with_bare_exchange_eV": 12.9, "band_gap_with_spin_orbit_eV": 4.8, "least_direct_gap_with_spin_orbit_eV": 4.8}, "structure": {"cell": {"a": 3.341, "c": 34.065}, "sites": [["Zn", "3a", 0, 0, 0], ["Zn", "3a", 0, 0, 0.1607], ["Sc", "3a", 0, 0, 0.4138], ["Sc", "3a", 0, 0, 0.5801], ["O", "3a", 0, 0, 0.0808], ["O", "3a", 0, 0, 0.2181], ["O", "3a", 0, 0, 0.3516], ["O", "3a", 0, 0, 0.4765], ["O", "3a", 0, 0, 0.9427]], "relaxed_in": "r²SCAN", "starting_structure": "a calculated one from the Alexandria database"}, "ground_state": {"method": "r²SCAN", "program": "dft", "energy_above_hull_meV_per_atom": 106, "band_gap_eV": 3.04, "magnetic_order": "none"}, "notes_on_the_results": {"notes": ["In r²SCAN the conduction-band bottom lies elsewhere, at a point near k = (0.33, 0.33, 0). G₀W₀ puts the band there 0.32 eV above its own bottom.", "On 49 k-points, with the screening and the empty bands cut off at 100 eV, G₀W₀'s gap is an unconverged 4.31 eV between the two states that form the edges with the basis correction, but before the bands mix. Extrapolating the mesh, from 25 and 49 points, changes that by 0.00 eV. The DFT code's own correction for the incomplete basis, taken from two further runs on that finer mesh, one without it and one with it and with the program's own choice of bands and screening cutoff, changes it by +0.61 eV. The self-energy's off-diagonal terms, which let the bands mix, are from one more run on that mesh, and change the gap by −0.09 eV. The numerical error is about ±0.25 eV, mostly from the basis. The basis's share of that error isn't measured for this crystal, but is taken as 40% of the correction, and at least 0.25 eV. That of the mixing isn't estimated, and is left out.", "Where r²SCAN mixes Zn's filled 3d levels into the valence top, the off-diagonal terms can undo part of that and raise the top, though no second code has checked by how much.", "The weights Z, the gaps between the same states and any remark on the bands' order are for the states before they mix.", "The compact d levels of Zn converge very slowly with the basis in GW, so where they form a band edge, the gap rests on the DFT code's correction for that basis, and may be off by a few tenths of an eV. Its accuracy isn't established for Zn, where the error may be larger.", "The quasiparticle equation is linearised, but for the off-diagonal terms' effect, which is the difference between its roots with and without them. The weights Z are from the runs without the basis correction.", "The DFT code gives the quasiparticle levels and their correction for the basis, and our own scripts extrapolate them in k-points and interpolate them onto a denser mesh of k-points."]}, "run_times": {"this_property": ["G₀W₀@r²SCAN quasiparticle energies with their ground state, 2 runs (9 atoms, 287 bands, 100 eV screening cutoff): 11 s (25 k-points) and 21 s (49 k-points) on 4 vCPUs (AMD EPYC).", "r²SCAN single point with band energies (9 atoms, 100 k-points, bands at 11 k-points): 6 s on 4 vCPUs (Intel Xeon 6975P-C).", "G₀W₀@r²SCAN quasiparticle energies without the basis correction, with their ground state (9 atoms, 49 k-points, 287 bands, 100 eV screening cutoff): 35 s on 4 vCPUs (Intel Xeon).", "G₀W₀@r²SCAN quasiparticle energies with the basis correction, with their ground state (9 atoms, 49 k-points, 214 bands, 100 eV screening cutoff): 41 s on 4 vCPUs (Intel Xeon).", "G₀W₀@r²SCAN quasiparticle energies with the basis correction and off-diagonal terms, with their ground state (9 atoms, 49 k-points, 214 bands, 100 eV screening cutoff): 47 s on 4 vCPUs (Intel Xeon).", "r²SCAN+SOC single point with band energies (9 atoms, 100 k-points, with a search for the band edges over many further k-points): 6 s on 16 vCPUs (AMD EPYC).", "Together these used 12 vCPU-minutes."]}}